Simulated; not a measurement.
{"material": "amorphous Nb₀.₉Ga₀.₁O₂.₄ on monolayer WS₂", "family": "amorphous insulators on monolayer channels", "design": {"channel": "WS2", "host": "Nb", "guest": "Ga", "share": 0.1, "nitrogen": 0}, "what": "one cell of amorphous Nb₀.₉Ga₀.₁O₂.₄", "formula": "Ga3Nb27O72", "method": "Quenched from the melt with the learned potential PET-MAD, which also gave the vibrations, and relaxed with its cell in r²SCAN (our DFT code). The gap with vibrations is from one snapshot, so its difference from the gap at rest is noisy. A gap is at Γ. It passes over one filled level for every 20 anions, and up to as many empty ones that are spread over fewer than ten atoms. Our DFT code is version 0.2.0, and VASP is version 6.6.1, in our patched build r10. PET-MAD gives forces in two ways, as the gradient of its energy and by a quicker direct prediction, which needn't agree with it. This cell was quenched with the gradient, and the glasses in the method's own check against measurements with the direct forces. The optical permittivity is from r²SCAN in VASP.", "check_against_measurements": {"summary": "This method failed its check, against 20 barriers for holes by photoemission on MoS₂ and WS₂ of one or more layers. A change of insulator was 1.31 eV off (root mean square), where 0.5 was allowed and predicting no change gives 1.28. The values were 1.0 eV off, and the worst, one each of TiO₂ and ZnO, 2.5 eV. Three changes of channel on silica were 0.95 eV off, against 0.57. Six conduction edges by internal photoemission were from 0.4 eV too low to 1.4 eV too high. These figures are from before hydrogen was tethered to the anions in the melt. The channel's gap, which the barrier for electrons subtracts, is unchecked, as are the density, the permittivity and the bonds.", "properties": {}}, "caveats": ["By our own rule, a cell is partly crystallised if its cations' strongest Bragg peak is over half a perfect crystal's. Glassy ones have 0.15 to 0.4 of it, and some lie between.", "The hybrid's gaps of these glasses can miss those of real films by about 2 eV either way. Silica's is 9.9 eV against a measured 8.9 (Afanas'ev and Stesmans, 2000)."], "quench_ps": 13.8, "partly_crystallised": false, "density_g_cm3": 3.842, "optical_permittivity_zz": 4.022, "gap_ev": {"r2scan": 3.498, "hse06": 4.525, "dielectric_dependent_pbe0": 5.275, "dielectric_dependent_pbe0_with_vibrations": 4.812}, "cations": {"Ga": {"anions_around": 4.333, "median_bond_angstrom": 1.846}, "Nb": {"anions_around": 5.259, "median_bond_angstrom": 1.935}}, "largest_force_left_ev_angstrom": 0.028, "structure_from_learned_potential": {"lattice_angstrom": [[11.874, 0.0, 0.0], [0.0, 11.874, 0.0], [0.0, 0.0, 11.874]], "sites_fractional": [["O", 0.2331, 0.2398, 0.9595], ["Nb", 0.0168, 0.7904, 0.254], ["Nb", 0.2432, 0.1988, 0.2688], ["Nb", 0.2784, 0.7991, 0.2284], ["O", 0.239, 0.0521, 0.6164], ["O", 0.087, 0.2124, 0.5375], ["O", 0.8907, 0.5807, 0.6368], ["Nb", 0.0564, 0.5829, 0.6614], ["Nb", 0.1222, 0.1257, 0.9833], ["O", 0.0019, 0.8427, 0.4048], ["O", 0.2977, 0.4496, 0.8253], ["O", 0.6602, 0.5364, 0.6961], ["Nb", 0.5157, 0.071, 0.8339], ["Nb", 0.317, 0.9895, 0.4793], ["O", 0.9118, 0.4936, 0.0319], ["O", 0.7063, 0.4833, 0.4967], ["O", 0.6188, 0.9988, 0.191], ["O", 0.4952, 0.3641, 0.7295], ["Nb", 0.0716, 0.8277, 0.5538], ["O", 0.9942, 0.0749, 0.0717], ["Nb", 0.4804, 0.0386, 0.138], ["Ga", 0.4845, 0.2003, 0.4002], ["O", 0.433, 0.3382, 0.9643], ["O", 0.6989, 0.8886, 0.3595], ["O", 0.3856, 0.6864, 0.2476], ["O", 0.4768, 0.5164, 0.5533], ["O", 0.219, 0.8513, 0.5329], ["O", 0.3179, 0.3584, 0.5946], ["O", 0.8394, 0.0993, 0.2437], ["Nb", 0.5287, 0.8256, 0.638], ["O", 0.2323, 0.0855, 0.387], ["O", 0.3285, 0.9032, 0.3337], ["Nb", 0.3871, 0.4286, 0.459], ["O", 0.7094, 0.2856, 0.6415], ["O", 0.4297, 0.9271, 0.8894], ["O", 0.7795, 0.2044, 0.0258], ["O", 0.2234, 0.5926, 0.6763], ["Nb", 0.7181, 0.0467, 0.3269], ["O", 0.4338, 0.7153, 0.6994], ["O", 0.923, 0.1583, 0.6676], ["O", 0.1188, 0.8811, 0.1898], ["O", 0.4149, 0.1361, 0.2392], ["Nb", 0.5935, 0.409, 0.6185], ["O", 0.0702, 0.6564, 0.5069], ["O", 0.2625, 0.5075, 0.4117], ["O", 0.7955, 0.6899, 0.4377], ["Nb", 0.8173, 0.1997, 0.5687], ["O", 0.6223, 0.1663, 0.3392], ["O", 0.0777, 0.0952, 0.8317], ["Ga", 0.132, 0.5809, 0.3899], ["O", 0.0463, 0.7413, 0.6913], ["O", 0.8587, 0.8055, 0.2158], ["Nb", 0.103, 0.1135, 0.6706], ["O", 0.8759, 0.3331, 0.8483], ["O", 0.2622, 0.7556, 0.0732], ["O", 0.4472, 0.8699, 0.5201], ["O", 0.1139, 0.2731, 0.3232], ["O", 0.1413, 0.4484, 0.9992], ["O", 0.0347, 0.9682, 0.6168], ["Nb", 0.3373, 0.6183, 0.7818], ["O", 0.1665, 0.7109, 0.3092], ["O", 0.4416, 0.081, 0.487], ["O", 0.8025, 0.5726, 0.2454], ["O", 0.0109, 0.6422, 0.1841], ["O", 0.2004, 0.9738, 0.962], ["Nb", 0.7397, 0.7421, 0.305], ["Nb", 0.3054, 0.8642, 0.9629], ["Nb", 0.7486, 0.6039, 0.5783], ["O", 0.1881, 0.2459, 0.7317], ["O", 0.7719, 0.0745, 0.4823], ["O", 0.5285, 0.3198, 0.4938], ["Nb", 0.9266, 0.5056, 0.1999], ["O", 0.6567, 0.39, 0.9047], ["O", 0.5604, 0.9597, 0.7198], ["Nb", 0.0403, 0.335, 0.4534], ["O", 0.3854, 0.9129, 0.1139], ["Nb", 0.2818, 0.387, 0.0282], ["O", 0.4746, 0.5753, 0.8681], ["O", 0.9079, 0.3362, 0.196], ["Nb", 0.8983, 0.1959, 0.1195], ["O", 0.2746, 0.7353, 0.8608], ["O", 0.6515, 0.1492, 0.8296], ["Nb", 0.4891, 0.5707, 0.2021], ["O", 0.0232, 0.4794, 0.3389], ["O", 0.5037, 0.1023, 0.9985], ["O", 0.4794, 0.4719, 0.3155], ["O", 0.4088, 0.1632, 0.7761], ["O", 0.6579, 0.7485, 0.5997], ["O", 0.3542, 0.2851, 0.3751], ["Nb", 0.3277, 0.3153, 0.7432], ["O", 0.599, 0.5195, 0.0923], ["O", 0.0735, 0.4441, 0.5602], ["O", 0.2739, 0.3329, 0.1699], ["Nb", 0.9886, 0.4124, 0.925], ["Nb", 0.5319, 0.4603, 0.9595], ["Ga", 0.7414, 0.2645, 0.8844], ["O", 0.3857, 0.5147, 0.0807], ["O", 0.0159, 0.2653, 0.0053], ["O", 0.1979, 0.1219, 0.1436], ["O", 0.6049, 0.6838, 0.2499], ["O", 0.8856, 0.2994, 0.4637], ["O", 0.0372, 0.5028, 0.8004]]}, "structure_after_r2scan": {"lattice_angstrom": [[12.017, -0.118, -0.156], [-0.118, 11.718, -0.222], [-0.156, -0.222, 11.884]], "sites_fractional": [["O", 0.2312, 0.2367, 0.9559], ["Nb", 0.0206, 0.7912, 0.2555], ["Nb", 0.2422, 0.1989, 0.2668], ["Nb", 0.2776, 0.7978, 0.2263], ["O", 0.2347, 0.0606, 0.6102], ["O", 0.0806, 0.2067, 0.5247], ["O", 0.895, 0.5794, 0.6315], ["Nb", 0.0582, 0.5805, 0.6625], ["Nb", 0.1203, 0.1238, 0.9783], ["O", 0.0053, 0.8391, 0.4075], ["O", 0.2992, 0.4488, 0.8271], ["O", 0.6709, 0.5386, 0.7033], ["Nb", 0.5084, 0.0725, 0.838], ["Nb", 0.3164, 0.9931, 0.4778], ["O", 0.9169, 0.4913, 0.0293], ["O", 0.6979, 0.487, 0.4977], ["O", 0.6123, 0.9966, 0.1931], ["O", 0.4961, 0.3649, 0.7338], ["Nb", 0.0757, 0.8247, 0.5567], ["O", 0.9959, 0.0714, 0.0702], ["Nb", 0.4777, 0.0399, 0.1386], ["Ga", 0.4839, 0.2018, 0.3985], ["O", 0.4285, 0.3357, 0.9591], ["O", 0.7056, 0.8895, 0.3559], ["O", 0.3872, 0.6876, 0.2441], ["O", 0.4762, 0.5193, 0.5689], ["O", 0.2197, 0.8542, 0.5328], ["O", 0.3212, 0.3562, 0.597], ["O", 0.8338, 0.1025, 0.2381], ["Nb", 0.5265, 0.8236, 0.6379], ["O", 0.2328, 0.0845, 0.3809], ["O", 0.3348, 0.9058, 0.3322], ["Nb", 0.3877, 0.4316, 0.4651], ["O", 0.7092, 0.2883, 0.6424], ["O", 0.4169, 0.9304, 0.8919], ["O", 0.7834, 0.1966, 0.0162], ["O", 0.2241, 0.5852, 0.675], ["Nb", 0.7188, 0.0487, 0.3249], ["O", 0.4323, 0.7174, 0.7019], ["O", 0.9265, 0.1696, 0.665], ["O", 0.1226, 0.8835, 0.1962], ["O", 0.4189, 0.1405, 0.2431], ["Nb", 0.5943, 0.4112, 0.6278], ["O", 0.0732, 0.6536, 0.508], ["O", 0.2654, 0.5112, 0.4183], ["O", 0.7989, 0.6941, 0.4441], ["Nb", 0.8189, 0.2075, 0.5676], ["O", 0.6232, 0.1659, 0.3476], ["O", 0.0786, 0.0951, 0.8255], ["Ga", 0.1374, 0.5817, 0.39], ["O", 0.0557, 0.7407, 0.6955], ["O", 0.8636, 0.8031, 0.219], ["Nb", 0.1003, 0.1179, 0.6639], ["O", 0.8719, 0.3335, 0.8461], ["O", 0.2549, 0.7531, 0.0714], ["O", 0.4434, 0.8735, 0.5243], ["O", 0.1101, 0.2675, 0.3127], ["O", 0.1435, 0.4468, 0.9986], ["O", 0.0337, 0.9667, 0.6187], ["Nb", 0.3407, 0.6137, 0.7796], ["O", 0.1697, 0.7107, 0.3098], ["O", 0.4388, 0.0887, 0.4907], ["O", 0.8083, 0.5733, 0.246], ["O", 0.0134, 0.6412, 0.1803], ["O", 0.1896, 0.9661, 0.9568], ["Nb", 0.7482, 0.7393, 0.3084], ["Nb", 0.2974, 0.862, 0.9617], ["Nb", 0.7501, 0.6069, 0.5815], ["O", 0.1828, 0.2528, 0.7293], ["O", 0.7785, 0.0769, 0.4805], ["O", 0.5271, 0.3251, 0.4954], ["Nb", 0.9293, 0.5042, 0.1976], ["O", 0.6557, 0.3921, 0.9096], ["O", 0.5567, 0.9543, 0.7312], ["Nb", 0.0381, 0.3316, 0.445], ["O", 0.3796, 0.9133, 0.113], ["Nb", 0.2828, 0.3887, 0.0291], ["O", 0.4766, 0.5779, 0.8723], ["O", 0.9102, 0.3344, 0.1909], ["Nb", 0.8992, 0.1896, 0.1142], ["O", 0.2729, 0.7266, 0.86], ["O", 0.6399, 0.1548, 0.8293], ["Nb", 0.4906, 0.5709, 0.2094], ["O", 0.0285, 0.4784, 0.3334], ["O", 0.5047, 0.1053, 0.0029], ["O", 0.4755, 0.4762, 0.3234], ["O", 0.4012, 0.1596, 0.7751], ["O", 0.6545, 0.7467, 0.5998], ["O", 0.3514, 0.2862, 0.3784], ["Nb", 0.3282, 0.3123, 0.7437], ["O", 0.595, 0.5125, 0.1002], ["O", 0.0753, 0.4408, 0.5547], ["O", 0.2754, 0.3334, 0.169], ["Nb", 0.9913, 0.4094, 0.922], ["Nb", 0.5296, 0.4594, 0.96], ["Ga", 0.7392, 0.2669, 0.8837], ["O", 0.3865, 0.5162, 0.08], ["O", 0.0157, 0.2621, 0.0005], ["O", 0.205, 0.1183, 0.1366], ["O", 0.6088, 0.6816, 0.2573], ["O", 0.8837, 0.3044, 0.461], ["O", 0.0375, 0.4997, 0.7977]]}, "run_times": ["r²SCAN and HSE06 on the channel in our DFT code, 2 runs (3 to 12 atoms): 22 to 28 s each on 16 vCPUs (AMD EPYC, Intel Xeon).", "melt and quench of the film with PET-MAD, 16 runs (121 atoms): 772 to 2,103 s each on 4 vCPUs (AMD EPYC, Intel Xeon).", "relaxation of the sheet on the film with PET-MAD and D3, 16 runs (157 atoms): 383 to 589 s each on 4 vCPUs (AMD EPYC, Intel Xeon).", "r²SCAN+rVV10 relaxation of the stack in our DFT code, 16 runs (157 atoms): 59 to 190 s each on 16 vCPUs (AMD EPYC, Intel Xeon).", "melt, quench and vibrations of the glass with PET-MAD, on its energy's gradient, 6 runs (102 atoms): 3,285 to 3,329 s each on 4 vCPUs (AMD EPYC).", "r²SCAN relaxation of the glass in our DFT code, 6 runs (102 atoms): 168 to 467 s each on 16 vCPUs (AMD EPYC, Intel Xeon).", "levels of the glass in our DFT code, once with HSE06 and twice with dielectric-dependent PBE0, 6 runs (102 atoms): 267 to 766 s each on 16 vCPUs (AMD EPYC, Intel Xeon)."]}